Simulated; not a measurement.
{"formula": "La2YBi2", "space_group": "P4/mbm", "property": "relaxed structure and formation energy", "method": {"name": "r²SCAN+rVV10", "program": "our DFT code", "known_error": "On compounds with a large volume per atom in our tests, it missed measured formation enthalpies by 0.06 eV per atom and volumes by 1.7% on average. Its competing phases and elements may have used any of our builds. Put on one zero, their energies agreed within 0.13 meV per atom in nine of ten, but about one magnetic run in fifty ended in another state."}, "notes": ["A learned potential took the relaxation's first steps, and DFT finished it. No distortion of lower symmetry was looked for, except any that an order of spins or orbitals brings, so the crystal may be unstable against one.", "The hull is built from a list of measured and predicted phases of these elements, in the same method. Most of those were relaxed by a learned potential and then loosely by DFT, which in a few left the potential's cell as it was.", "In our tests the cohesive energies of 22 transition metals missed by 0.4 eV per atom on average, and a compound carries its elements' errors in proportion.", "Without spin–orbit coupling, which lowers free atoms of Tl, Pb, Bi and Po, the cohesive energy is too high.", "The states at the Fermi level are averaged over about 0.1 eV.", "The formation energy is relative to double hcp La, hcp Y (ferromagnetic in r²SCAN+rVV10, unlike the real metal; the moments lower that metal by about 40 meV per Y atom) and rhombohedral Bi.", "Our list of phases has no other structure of this formula, so none was compared."], "caution": "Some of these results are doubtful; see the notes after them.", "values": {"formation_energy_eV_per_atom": -1.029, "energy_above_hull_meV_per_atom": 15, "cohesive_energy_eV_per_atom": 4.61, "band_gap_eV": 0.0, "states_at_fermi_level_per_eV_per_atom": 0.62, "unenhanced_sommerfeld_coefficient_mJ_per_K2_per_mol_of_atoms": 1.46, "density_g_per_cm3": 7.87, "volume_Å3_per_atom": 33.09, "magnetic_order": "antiferromagnetic", "kind_of_order_is_decided_in_this_method": true, "net_moment_μB_per_formula_unit": 0.0, "formation_energy_with_spin_orbit_eV_per_atom": -1.01, "band_gap_with_spin_orbit_eV": 0.0, "states_at_fermi_level_with_spin_orbit_per_eV_per_atom": 0.6, "dimensions_of_bonding": 3, "is_polar": false, "nearest_neighbours_Å": {"Y–Bi": 3.25, "La–Bi": 3.27}, "neighbours": {"La": "6 Bi (2 at 3.27 and 4 at 3.44 Å), 1 La at 3.65 Å and 4 Y at 3.96 Å", "Y": "4 Bi at 3.25 Å and 8 La at 3.96 Å", "Bi": "2 Y at 3.25 Å and 6 La (2 at 3.27 and 4 at 3.44 Å)"}, "shortest_distances_of_other_pairs_Å": {"Bi–Bi": 3.74}, "lowest_mixture_of_other_formulas": [{"formula": "LaBi", "space_group": "Fm-3m", "share_of_atoms": 0.8, "formation_energy_eV_per_atom": -1.305, "structure_is_from": "the Materials Project"}, {"formula": "Y", "share_of_atoms": 0.2}], "energy_above_that_mixture_meV_per_atom": 15}, "structure": {"cell": {"a": 8.59, "c": 4.485}, "sites": [["La", "4g", 0.1504, 0.6504, 0], ["Y", "2b", 0, 0, 0.5], ["Bi", "4h", 0.346, 0.846, 0.5]], "relaxed_in": "r²SCAN+rVV10", "before_relaxation": {"source": "a calculated one from the Alexandria database", "space_group": "P4/mbm", "cell": {"a": 8.618, "c": 4.504}, "sites": [["La", "4g", 0.154, 0.654, 0], ["Y", "2b", 0, 0, 0.5], ["Bi", "4h", 0.3493, 0.8493, 0.5]]}}, "notes_on_the_results": {"notes": ["The values with spin–orbit coupling rest on a further run, with no atom moved and the spins started along c. All the others leave it out. In our tests on six compounds, our DFT code and VASP differed by 0.01 eV per atom on average in the coupling's effect on the formation energy. The coupling's change in the states at the Fermi level is only rough, above all near a band's edge, since its tetrahedra aren't corrected for the bands' curvature.", "The relaxed crystal is itself among the listed phases, one from Alexandria.", "DFT often gives a metal weak moments that the real one lacks, so this one's may not be real."]}, "run_times": {"relaxation_and_ground_state": ["The learned potential PET-MAD, first guess at the structure, which DFT may not use (10 atoms): 11 s on 4 vCPUs (Intel Xeon).", "Our DFT code, r²SCAN+rVV10 single point, 2 runs (10 atoms): 15 s (45 k-points, spin-polarised) and 16 s (160 k-points, light settings) on 4 vCPUs (AMD EPYC).", "Our DFT code, r²SCAN+rVV10 single point, 15 runs (spin-polarised): from 9 s (10 atoms, 160 k-points, light settings) to 2.6 min (40 atoms, 40 k-points, light settings) on 16 vCPUs (AMD EPYC), summing to 11 min.", "Our DFT code, r²SCAN+rVV10 relaxation, 2 runs (spin-polarised, 4 steps): 19 s (10 atoms, 108 k-points) and 2.1 min (20 atoms, 126 k-points) on 16 vCPUs (AMD EPYC).", "Our DFT code, r²SCAN+rVV10 single point with band energies (20 atoms, 126 k-points, bands at 74 k-points, spin-polarised): 1.8 min on 16 vCPUs (AMD EPYC).", "Our DFT code, r²SCAN+rVV10 single point with density of states (20 atoms, 32 k-points, 256-point k-mesh for the density of states, spin-polarised): 56 s on 16 vCPUs (AMD EPYC).", "Our DFT code, r²SCAN+rVV10+SOC single point with density of states (20 atoms, 32 k-points, 256-point k-mesh for the density of states): 3.6 min on 16 vCPUs (AMD EPYC).", "Together these used 5.2 vCPU-hours."]}}